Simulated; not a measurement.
{"formula": "Rb3Fe2S4", "space_group": "Pnma", "property": "lattice thermal conductivity", "of": {"temperature_K": 600}, "method": {"name": "the phonons' Boltzmann equation with three-phonon, four-phonon and isotope scattering but none by spins, and wave-like tunnelling between branches, on forces from r²SCAN+rVV10", "program": "The DFT code, phono3py 4.13 and FourPhonon 1.3, with our own scripts for the force constants", "known_error": "In our tests near 300 K, some in PBEsol, crystals that were too anharmonic for this method or had imaginary modes came out at 0.3 to 4 times the measured value."}, "notes": ["The crystal is taken as perfectly ordered, and any mixing of its elements on one kind of site, as in a solid solution, would usually lower the conductivity, and greatly if their masses differ widely.", "The forces are those of the antiferromagnetic state that was calculated, at 0 K. Heat that the spins carry is left out, and so is their scattering of phonons. That scattering would lower the lattice's part, above all where the spins are disordered. In our test at 300 K, MnF₂, MnO and MnTe, and NiO and Fe₂O₃ with a U, came out at 0.7 to 1.4 times their measured conductivities, but Cr₂O₃ at 3.4 times.", "An element's sites are numbered in the order in which the structure lists them.", "Wavevectors q are in the reciprocal axes of the conventional cell.", "The remaining notes are on the crystal's structure and ground state.", "Without a U, the gap in r²SCAN+rVV10 of a compound with moments on an open d shell can be several times too narrow.", "r²SCAN+rVV10 can choose the wrong magnetic order, or give one to a crystal that really has none."], "caution": "Some of these results are doubtful; see the notes after them.", "structure": {"cell": {"a": 7.357, "b": 10.992, "c": 11.912}, "sites": [["Rb", "4c", 0.0815, 0.25, 0.2291], ["Rb", "8d", 0.0666, 0.0707, 0.8624], ["Fe", "8d", 0.0517, 0.1234, 0.5309], ["S", "4c", 0.2811, 0.25, 0.4698], ["S", "4c", 0.4148, 0.25, 0.8449], ["S", "8d", 0.1488, 0.555, 0.6076]], "relaxed_in": "r²SCAN+rVV10", "starting_structure": "a calculated one from the Materials Project"}, "values": {"conductivity_W_per_m_K": null}, "ground_state": {"method": "r²SCAN+rVV10", "program": "dft", "energy_above_hull_meV_per_atom": 0, "magnetic_order": "antiferromagnetic"}, "notes_on_the_results": {"notes": ["The conductivity isn't settled, since in displacements as large as thermal motion's at 600 K the cubic forces are 34.4% of the harmonic ones, and we trust force constants of the lattice at rest only up to 30%. Its phonons' widths are on average 7.5% of their frequencies. The fitted force constants give no imaginary phonon.", "The solution itself came to 0.52 W/(m K), as a mean over directions. That and the figures below may be far off, and count as no values. In our tests, crystals that were too anharmonic mostly came out at 0.4 to 0.9 times their measured conductivities, but CuI at 4 times. The force constants were fitted to the forces in 40 randomly displaced supercells, with Born charges found by perturbation theory with PBEsol+U, on the crystal as relaxed in that, with a U of 3.5 eV on Fe.", "By direction, the solution came to 0.47 W/(m K) along a, 0.61 along b and 0.46 along c.", "The heat capacity is 1.52 MJ/(m³ K). In displacements as large as classical thermal motion's, the cubic forces are 34% of the harmonic ones. The strongest bonds set that figure, which says little of a loosely held atom. Over all the modes, most of which carry little heat, the phonons' widths are on average 7.5% of their frequencies. Four-phonon collisions make 15% of the scattering of those that carry the heat.", "Half of the heat is carried by phonons below 28 cm⁻¹, and nine tenths below 96, in a spectrum that reaches 377 and whose widest gap runs from 194 to 243. Half is carried by free paths of over 8.9 nm, in modes that hold 0.47% of the heat capacity. Half is carried by phonons that are faster than 1.9 km/s, and half by those that live longer than 4.3 ps. These medians follow whichever modes still carry the heat, so more scattering can raise them.", "By frequency, in steps of 20 cm⁻¹ from zero, the shares of the heat are 20, 52, 10, 4, 4, 2, 1, 1 and 3%, with 3% above 180. By branch, counted from the lowest at each wavevector, the first 6 carry 21, 24, 25, 4, 4 and 1%, and the other 102 together 21%.", "These are the 8 modes with the largest shares of the heat on this mesh of 175 wavevectors, each with its number of equivalent wavevectors, its frequency, speed and lifetime, and their joint share: branch 3 at q = (1/7, 0, 0), ×2, 23 cm⁻¹, 3.5 km/s, 12 ps, 4.8%; branch 3 at q = (0, 0, 1/5), ×2, 20 cm⁻¹, 3.6 km/s, 14 ps, 4.7%; branch 3 at q = (0, 1/5, 0), ×2, 22 cm⁻¹, 3.4 km/s, 12 ps, 3.9%; branch 3 at q = (1/7, 0, 1/5), ×4, 31 cm⁻¹, 3.5 km/s, 5.7 ps, 3.3%; branch 2 at q = (1/7, 1/5, 1/5), ×8, 21 cm⁻¹, 1.9 km/s, 9.8 ps, 3.2%; branch 2 at q = (1/7, 1/5, 0), ×4, 18 cm⁻¹, 2.0 km/s, 16 ps, 3.1%; branch 1 at q = (0, 1/5, 1/5), ×4, 16 cm⁻¹, 1.9 km/s, 16 ps, 2.9%; branch 1 at q = (1/7, 0, 1/5), ×4, 17 cm⁻¹, 1.9 km/s, 15 ps, 2.7%. The modes nearest Γ also stand for the longer waves that the mesh misses, so their shares, and those of the lowest frequencies, depend on the mesh.", "It would be 12% higher without four-phonon scattering, the same with one isotope of each element, and the same by relaxation times, which treat every collision as resisting the flow. Tunnelling between modes gives 37% of it, or 0.19 W/(m K), which is left out of the shares of the heat above. Our own correction for the longest sound waves, which phono3py's mesh samples poorly, gives 11% of the conductivity. In grains of 100 nm, whose walls scatter every phonon, it is 0.47 W/(m K), or 90% as much. That includes 0.19 W/(m K) of tunnelling, which was calculated again with the walls' scattering added to the modes' widths. Of the heat in those grains, tunnelling aside, half is carried below 30 cm⁻¹ and nine tenths below 113, and the lowest three branches carry 66%. With tunnelling, the conductivity within such a grain is 0.42 W/(m K) along a, 0.57 along b and 0.41 along c. Tunnelling isn't calculated again for the mean values without four-phonon scattering and with one isotope of each element, but is held at 0.19 W/(m K).", "By the fitted force constants, the lowest optical mode at Γ is 44 cm⁻¹, moving the atoms mostly along b, with 94% of its kinetic energy on Rb (81% on Rb2 and 13% on Rb1); and the lowest mode of the waves that double the cell, at q = (0, 0, 1/2), is 27 cm⁻¹, moving the atoms mostly along b, with 57% of its kinetic energy on Rb (43% on Rb2 and 14% on Rb1), 23% on S (11% on S3) and 20% on Fe. Under 40 cm⁻¹ the fit can be off by tens of cm⁻¹, and can hide a weak instability. A mode can be low because its atoms are heavy, so these shares needn't show which atom is held most loosely.", "At 600 K its phonons are strongly damped. Heat then also shifts their frequencies, which is left out, and can change the value by a third or more.", "A separate calculation of its harmonic spectrum, by frozen waves, found no imaginary mode at its own wavevectors."]}, "run_times": {"this_property": ["Drawing of randomly displaced supercells: 3 s on 4 vCPUs (AMD EPYC).", "r²SCAN+rVV10 single point, 44 runs (spin-polarised): from 25 s (144 atoms, 1 k-point) to 4.2 min (180 atoms, 2×2×2 k-mesh) on 16 vCPUs (AMD EPYC), summing to 62 min.", "PBEsol+U single point, 2 runs (36 atoms, spin-polarised): 15 s (12 k-points) and 43 s (54 k-points) on 16 vCPUs (AMD EPYC).", "PBEsol+U relaxation (36 atoms, 12 k-points, spin-polarised, 5 steps): 28 s on 16 vCPUs (AMD EPYC).", "PBEsol+U single point with band energies, 3 runs (36 atoms, 54 k-points, spin-polarised): from 46 s (bands at 10 k-points) to 88 s (bands at 57 k-points) on 16 vCPUs (AMD EPYC), summing to 3.1 min.", "PBEsol+U DFPT permittivity and Born charges with their ground state (36 atoms, 16 k-points, further k-points of its own for the field's response, spin-polarised): 4.5 min on 16 vCPUs (AMD EPYC).", "phono3py and FourPhonon, phonon Boltzmann transport with three-phonon scattering and randomly sampled four-phonon processes, after a fit of force constants to given forces (36 atoms, 175 three-phonon q-points): 7.2 min on 16 vCPUs (AMD EPYC).", "Together these used 21 vCPU-hours."]}}